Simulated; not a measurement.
{"formula": "TaNb3Mo8", "space_group": "Immm", "property": "orbital make-up of the electronic states", "method": {"name": "r²SCAN, with Löwdin's projections of the states", "program": "our DFT code", "known_error": "In our tests on 61 crystals, our DFT code and VASP agreed within 0.05 eV on a centre and 1 point on a share nine times in ten, but another choice of orbitals often changes a share by 10 to 60% of itself, and typically moves a centre by 0.1 eV, or by 0.3 for an early metal's d and 0.7 for a metal's p."}, "notes": ["Our DFT code projects the states on free atoms' orbitals, made orthogonal by Löwdin's method, and our own script averages over energy, so counts and shares are approximate.", "A shell's centre is the mean energy of the middle 80% of its filled states, over all its element's atoms, and its marks are the means around their 10% and 90% points. Its count includes its share of the bonds, so a formally empty shell has one too.", "Energies are from the Fermi level, and states are counted down to −17 eV. A shell may have gaps between its marks, so its centre is a mean and needn't be a level. Weight in a distant band can pull a mark far out, and the centre too.", "Densities of states are of both spins, and are converged to about 5%, except beside narrow peaks and in dips. Those at the Fermi level are averaged over about 0.1 eV, so beside a steep edge they take in its tail.", "The rest of the states lies in shells that aren't named, such as most elements' outer s, or in no orbital, as between the atoms. Most metals' empty p shells aren't projected on, so their neighbours' counts and shares take in part of that weight.", "These states are calculated without spin–orbit coupling, which would split Ta 5d."], "values": {"filled_shells": {"Ta 5d": {"electrons_per_atom": 3.8, "centre_eV": -2.42, "lower_mark_eV": -4.2, "upper_mark_eV": -0.8}, "Nb 4d": {"electrons_per_atom": 4.1, "centre_eV": -2.4, "lower_mark_eV": -4.2, "upper_mark_eV": -0.8}, "Mo 4d": {"electrons_per_atom": 5.2, "centre_eV": -2.47, "lower_mark_eV": -4.2, "upper_mark_eV": -0.9}}, "states_at_the_fermi_level_per_eV_per_atom": 0.43, "mean_states_per_eV_per_atom_in_ranges_from_the_fermi_level": {"−1.5 to 0 eV": 1.02, "−0.3 to 0 eV": 0.41, "0 to 0.3 eV": 0.49, "0 to 1.5 eV": 0.65}, "shares_at_the_fermi_level_percent": {"Mo 4d": 52, "Nb 4d": 21, "Ta 5d": 7, "the rest": 20}, "states_at_the_fermi_level_per_eV_per_atom_of_its_element": {"Ta 5d": 0.34, "Nb 4d": 0.37, "Mo 4d": 0.34}}, "structure": {"cell": {"a": 4.513, "b": 9.024, "c": 9.632}, "sites": [["Ta", "2a", 0, 0, 0], ["Nb", "2d", 0.5, 0, 0.5], ["Nb", "4h", 0, 0.2508, 0.5], ["Mo", "4i", 0, 0, 0.3293], ["Mo", "4j", 0.5, 0, 0.1707], ["Mo", "8l", 0, 0.25, 0.1705]], "relaxed_in": "r²SCAN", "starting_structure": "a calculated one from the Alexandria database"}, "ground_state": {"method": "r²SCAN", "program": "our DFT code", "energy_above_hull_meV_per_atom": 0, "magnetic_order": "none"}, "notes_on_the_results": {"notes": ["Within 1.5 eV of the Fermi level the density of states, per eV and atom and averaged over about 0.1 eV, is highest (1.72) at −1.15 eV. It stays above half of that from −2.93 to −0.68 eV, which reaches beyond those 1.5 eV. Within 1.5 eV of the Fermi level it is lowest (0.40) at −0.15 eV."]}, "run_times": {"this_property": ["Our DFT code, r²SCAN single point with density of states (12 atoms, 9×9×9 k-mesh, 16×16×16 k-mesh for the density of states): 80 s on 16 vCPUs (AMD EPYC)."]}}